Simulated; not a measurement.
{"subject": "Diffusion of one W adatom at a B step (with a triangular microfacet) of Pt(111)", "series": ["Adatoms at a B step (with a triangular microfacet) of Pt(111), in which the adatom changes", "W adatoms at a B step (with a triangular microfacet) of metals' close-packed faces, in which the substrate's metal changes"], "substrate": "The cell has Pt₉₆ and one adatom, in 11.08 × 13.00 Å at 90°, and is 25.1 Å high. It was cut from the fcc crystal (a = 3.918 Å in PBEsol), with close-packed rows along x, and its lowest 48 atoms are held. The slab is the vicinal (3 3 2) face, whose straight steps have no kinks and lie only five or six rows apart. The clean slab was relaxed in each semilocal method, also from one random shake, which found nothing lower by over 0.02 eV. No other reconstruction was tried, whatever the real face does.", "method": {"PBEsol": "Plane-wave PAW in the DFT code, with a cutoff of 420 eV (the middle of a smooth one), 3 × 3 k-points centred on Γ, Gaussian smearing of 0.15 eV extrapolated to zero, and a dipole correction. Spin is collinear, with a free moment. Each site and saddle is converged to 0.03 eV/Å on DFT's own forces, and each saddle's DFT curvature along its path is negative or nearly zero, unless a doubt says otherwise. Forces had an SCF tolerance of 1e-6 eV an atom, which is looser than the default. Each energy had the default, and the program's search for lower electronic states. In a magnetic slab that search keeps the order of the slab's moments.", "r²SCAN+rVV10": "Converged in the same way at its own lattice constant (+0.2%), with a cutoff of 570 eV. Its points began at PBEsol's, and it had no search of its own for other sites or paths.", "RPBE": "Converged in the same way at its own lattice constant (+1.9%), with a cutoff of 420 eV. PBEsol's points didn't give its barriers, so it had a search of its own, from those paths.", "search": "The learned potential PET-MAD-S v1.6.0 and then PET-OMAD-S v1.0.0, corrected to this case's 33 PBEsol points, proposed the structures. From 18 unlike places it found 5 sites and traced 4 paths between sites, and 2 exchanges with one surface atom, of which DFT followed the lowest if it came within about 0.6 eV of the hops. Every energy here is DFT's, but which sites a saddle joins, and the stability of each point in other directions, rest on that corrected potential.", "left_out": "The energies have no zero-point or thermal part, and no spin–orbit coupling. The cell is neutral, and the surface has no defects but those named."}, "known_errors": ["Against 5 measured barriers along steps, r²SCAN+rVV10's median error is 35% (0.27 eV), and against 10 measured Ehrlich–Schwoebel barriers it is 0.15 eV (120% of their mean size), with 0.68 eV the worst. PBEsol's are 39% and 136%, and RPBE's 30% and 98%. Always guessing the median measured value would err by 18% and 0.05 eV (44%), so both miss our marks. It was noticed afterwards that one measured descent probably counts from a trap at the step's brink. Counted so, r²SCAN+rVV10's median error falls to 0.10 eV (85%), which still misses. Real steps have kinks, at which descent can be easier. On flat faces, mostly of metals, r²SCAN+rVV10's barriers have a median error of 26% against 87 measurements, which misses our mark of 20%.", "Against 26 measured adsorption energies of metal atoms, nearly all on metals, r²SCAN+rVV10's median error is 26% (0.53 eV; always guessing the measured median gives 15%), and it binds too strongly in 21. That misses our mark of 10%.", "A harder search from other starts, begun on another potential, was made for 7 random cases of this sort (1 slower one had not ended, and may do worse). It changed none of 27 barriers by over 0.03 eV, and 1 more had a value in only one of the searches. Rearranged structures are only met by chance, and it met one over 0.1 eV below the usual search's lowest in none of those cases.", "In 4 random cases at steps, one more layer with a finer k-mesh and more vacuum changed barriers by a mean of 0.02 eV (4% of their mean size) and at most 0.05 eV, and adsorption energies by a mean of 0.01 eV (1% or less of their mean size) and at most 0.01 eV. It changed one case's Ehrlich–Schwoebel barriers by more, from +0.09 to -0.06 eV by a hop, and from -0.07 to -0.16 by exchange. Wider terraces weren't tried. "], "meanings": "An adsorption energy is from the clean slab and the free atom, and is negative where the atom binds. The terrace's hop runs along the step, between the first and second rows behind the edge's own. A barrier for descending counts from the lowest site at the brink, or from the terrace's if the brink has none. An Ehrlich–Schwoebel barrier is the descent's saddle less that of the terrace's hop. In an exchange the adatom takes the place of an atom of the edge, and pushes it out to the step's foot. Exchange on the terrace and along the foot isn't covered, though on some (100) faces it is the terrace's easier move.", "doubts": ["Some of these results are doubtful; see the notes after them."], "energies_eV": {"barrier for hopping on the terrace": {"RPBE": 0.315}, "barrier for hopping along the step's foot": {"PBEsol": 0.676, "r²SCAN+rVV10": 0.627}, "barrier for descending by a hop": {"PBEsol": 1.352, "r²SCAN+rVV10": 1.171, "RPBE": 1.248}, "Ehrlich–Schwoebel barrier, by a hop": {"PBEsol": 1.038, "r²SCAN+rVV10": 0.892, "RPBE": 0.981}, "barrier for descending by exchange": {"PBEsol": 0.241, "r²SCAN+rVV10": 0.173, "RPBE": 0.244}, "Ehrlich–Schwoebel barrier, by exchange": {"PBEsol": -0.073, "r²SCAN+rVV10": -0.106, "RPBE": -0.024}, "energy at the step's foot, from the terrace": {"PBEsol": -1.39}, "adsorption energy at the step's foot": {"PBEsol": -8.354, "r²SCAN+rVV10": -7.536, "RPBE": -6.836}, "adsorption energy in the rearranged structure": {"PBEsol": -9.299}}, "not_found": ["RPBE has no barrier for hopping along the step's foot, as it didn't converge on a saddle at the top of the path."], "agreement_between_methods": ["The barrier for hopping along the step's foot spans 0.049 eV among these 2 methods, or 8% of their mean size.", "The adsorption energy at the step's foot spans 1.518 eV among these 3 methods, or 20% of their mean size.", "Of descent by a hop and descent by exchange, descent by exchange is lower in PBEsol, r²SCAN+rVV10 and RPBE.", "They agree on the sign of each energy that more than one of them gives."], "rates_per_second": {"about": "At 25, 100, 250 and 400 °C, for crossing one copy of that saddle from the site that its barrier counts from, by transition-state theory with no tunnelling or recrossing. Every method takes PBEsol's prefactors, which treat the adatom alone, on a held slab, as a quantum harmonic oscillator. The prefactors haven't been checked against measurements, and an error of 0.1 eV in a barrier changes a rate 49-fold at 25 °C and 5.6-fold at 400 °C.", "hopping on the terrace": {"prefactor": "4.3e12, 4.3e12, 4.2e12, 4.2e12 (from vibrations of 4.3, 4.7 and 5.6 THz at the site, and 4.8 and 5.6 THz across the saddle)", "PBEsol": "2.1e7, 2.4e8, 4.0e9, 1.9e10", "r²SCAN+rVV10": "7.1e6, 1.0e8, 2.1e9, 1.2e10", "RPBE": "2.0e7, 2.4e8, 3.9e9, 1.8e10", "fastest_over_slowest": "3, 2.4, 1.9, 1.6"}, "hopping along the step's foot": {"prefactor": "4.3e12, 4.3e12, 4.2e12, 4.2e12 (assumed to be that for hopping on the terrace, so these rates may be tenfold off or more)", "PBEsol": "1.6e1, 3.2e3, 1.3e6, 3.7e7", "r²SCAN+rVV10": "1.1e2, 1.4e4, 3.9e6, 8.5e7", "fastest_over_slowest": "6.7, 4.6, 3, 2.3"}, "descending by a hop": {"prefactor": "4.5e12, 4.5e12, 4.4e12, 4.4e12 (from vibrations of 4.4, 4.6 and 5.3 THz at the site, and 4.9 and 5.0 THz across the saddle)", "PBEsol": "6.3e-11, 2.5e-6, 4.2e-1, 3.3e2", "r²SCAN+rVV10": "7.2e-8, 6.8e-4, 2.3e1, 7.6e3", "RPBE": "3.6e-9, 6.2e-5, 4.2e0, 2.0e3", "fastest_over_slowest": "1.1e3, 2.8e2, 55, 23"}, "descending by exchange": {"prefactor": "4.3e12, 4.3e12, 4.2e12, 4.2e12 (assumed to be that for hopping on the terrace, so these rates may be tenfold off or more)", "note": "The barrier is under 3 kT from 400 °C in r²SCAN+rVV10. The motion is then no longer by separate hops, and the rate is only a scale.", "PBEsol": "3.6e8, 2.4e9, 2.0e10, 6.6e10", "r²SCAN+rVV10": "5.1e9, 2.0e10, 9.1e10, 2.1e11", "RPBE": "3.2e8, 2.2e9, 1.9e10, 6.3e10", "fastest_over_slowest": "16, 9.1, 4.8, 3.4"}}, "sites_and_saddles_in_PBEsol": {"terrace site": {"nearest_neighbours_A": "2 Pt at 2.31, 1 Pt at 2.32", "distance_beyond_the_edge's_row_A": -2.99, "height_over_the_edge's_row_A": 1.72, "most_displaced_atom_of_the_slab": "Pt, by 0.38 Å", "adatom's_Bader_charge_e": 1.04, "adatom's_Hirshfeld_moment_muB": 0.0, "change_in_the_work_function_eV": -0.65, "atoms_around_the_adatom_A": "W 0.00 0.00 0.00; Pt 1.64 1.09 -1.20; Pt -1.64 1.09 -1.20; Pt 0.00 -1.55 -1.73; Pt 0.00 3.22 -1.17; Pt -2.79 -1.33 -1.81; Pt 2.79 -1.33 -1.81; Pt 1.36 -0.07 -3.83; Pt -1.36 -0.07 -3.83"}, "saddle on the terrace": {"nearest_neighbours_A": "1 Pt at 2.30, 1 Pt at 2.32, 1 Pt at 2.53, 1 Pt at 2.60", "distance_beyond_the_edge's_row_A": -3.43, "height_over_the_edge's_row_A": 1.68, "most_displaced_atom_of_the_slab": "Pt, by 0.44 Å", "adatom's_Bader_charge_e": 1.06, "adatom's_Hirshfeld_moment_muB": 0.0, "change_in_the_work_function_eV": -0.6, "adatom's_rough_share_of_the_motion_along_the_path": 0.65, "atoms_around_the_adatom_A": "W 0.00 0.00 0.00; Pt 0.83 1.75 -1.24; Pt -1.01 -1.09 -1.78; Pt 1.89 -0.88 -1.43; Pt -2.06 1.26 -0.96; Pt 0.57 0.35 -3.71; Pt 0.57 -3.24 -2.11; Pt 3.48 1.44 -1.30; Pt -0.82 3.76 -1.05; Pt -3.67 -0.95 -1.71"}, "site at the brink": {"energy_over_the_terrace_site_eV": 0.0, "nearest_neighbours_A": "3 Pt at 2.32", "distance_beyond_the_edge's_row_A": -0.52, "height_over_the_edge's_row_A": 1.55, "most_displaced_atom_of_the_slab": "Pt, by 0.41 Å", "adatom's_Bader_charge_e": 1.01, "adatom's_Hirshfeld_moment_muB": 0.0, "change_in_the_work_function_eV": -0.56, "atoms_around_the_adatom_A": "W 0.00 0.00 0.00; Pt 0.00 -1.71 -1.56; Pt -1.67 1.01 -1.25; Pt 1.67 1.01 -1.25; Pt 2.76 -1.49 -1.70; Pt -2.76 -1.49 -1.70; Pt 0.00 2.25 -3.03; Pt 1.36 -0.13 -3.73; Pt -1.36 -0.13 -3.73"}, "saddle of the descent by a hop": {"energy_over_the_terrace_site_eV": 1.352, "nearest_neighbours_A": "2 Pt at 2.28", "distance_beyond_the_edge's_row_A": 0.93, "height_over_the_edge's_row_A": 1.43, "most_displaced_atom_of_the_slab": "Pt, by 0.28 Å", "adatom's_Bader_charge_e": 0.82, "adatom's_Hirshfeld_moment_muB": 1.27, "cell's_moment_muB": 0.85, "change_in_the_work_function_eV": -0.66, "adatom's_rough_share_of_the_motion_along_the_path": 0.92, "atoms_around_the_adatom_A": "W 0.00 0.00 0.00; Pt -1.64 -0.60 -1.47; Pt 1.64 -0.60 -1.47; Pt 0.00 0.84 -3.22; Pt 0.00 -2.84 -1.84; Pt -2.80 0.89 -3.34; Pt 2.80 0.89 -3.34; Pt -1.39 -1.56 -3.95; Pt 1.39 -1.56 -3.95; Pt -2.81 -2.94 -1.85; Pt 2.81 -2.94 -1.85"}, "saddle of the descent by exchange": {"energy_over_the_terrace_site_eV": 0.241, "nearest_neighbours_A": "1 Pt at 2.29, 1 Pt at 2.33, 1 Pt at 2.42", "distance_beyond_the_edge's_row_A": -0.67, "height_over_the_edge's_row_A": 1.54, "most_displaced_atom_of_the_slab": "Pt, by 0.66 Å", "adatom's_Bader_charge_e": 1.01, "adatom's_Hirshfeld_moment_muB": 0.0, "change_in_the_work_function_eV": -0.54, "adatom's_rough_share_of_the_motion_along_the_path": 0.45, "atoms_around_the_adatom_A": "W 0.00 0.00 0.00; Pt -1.22 1.50 -1.23; Pt 0.61 -1.53 -1.64; Pt 1.93 0.87 -1.16; Pt -2.13 -1.24 -1.50; Pt -0.88 0.04 -3.66; Pt 0.49 2.41 -3.09; Pt 3.35 -1.41 -1.66; Pt -3.76 1.01 -1.38; Pt 1.87 0.03 -3.74"}, "site at the step's foot": {"energy_over_the_terrace_site_eV": -1.39, "nearest_neighbours_A": "1 Pt at 2.46, 2 Pt at 2.49, 2 Pt at 2.50", "distance_beyond_the_edge's_row_A": 2.34, "height_over_the_edge's_row_A": -0.1, "most_displaced_atom_of_the_slab": "Pt, by 0.30 Å", "adatom's_Bader_charge_e": 1.15, "adatom's_Hirshfeld_moment_muB": 0.0, "change_in_the_work_function_eV": -0.23, "atoms_around_the_adatom_A": "W 0.00 0.00 0.00; Pt 0.00 -0.84 -2.31; Pt 1.42 -2.04 -0.24; Pt -1.42 -2.04 -0.24; Pt 1.40 1.49 -1.44; Pt -1.41 1.49 -1.44; Pt 2.82 -0.75 -2.13; Pt -2.82 -0.75 -2.13; Pt 0.00 3.86 -1.32"}, "saddle along the step's foot": {"energy_over_the_terrace_site_eV": -0.713, "nearest_neighbours_A": "1 Pt at 2.35, 2 Pt at 2.39, 1 Pt at 2.47", "distance_beyond_the_edge's_row_A": 1.67, "height_over_the_edge's_row_A": -0.34, "most_displaced_atom_of_the_slab": "Pt, by 1.00 Å, with its neighbours 1 W at 2.35 Å", "adatom's_Bader_charge_e": 1.25, "adatom's_Hirshfeld_moment_muB": 0.0, "change_in_the_work_function_eV": -0.1, "adatom's_rough_share_of_the_motion_along_the_path": 0.41, "atoms_around_the_adatom_A": "W 0.00 0.00 0.00; Pt 0.00 -2.15 0.93; Pt 1.51 -0.24 -1.83; Pt -1.51 -0.24 -1.83; Pt 0.00 2.17 -1.18; Pt 2.70 -1.67 0.14; Pt -2.70 -1.67 0.14; Pt 0.00 -2.59 -2.22; Pt 2.80 2.15 -1.39; Pt -2.80 2.15 -1.39; Pt 0.00 0.90 -3.87"}, "rearranged structure": {"energy_over_the_terrace_site_eV": -2.334, "nearest_neighbours_A": "1 Pt at 2.47, 1 Pt at 2.51, 1 Pt at 2.59, 1 Pt at 2.65, 1 Pt at 2.66, 1 Pt at 2.67, 1 Pt at 2.69, 1 Pt at 2.76", "distance_beyond_the_edge's_row_A": 0.11, "height_over_the_edge's_row_A": -0.11, "most_displaced_atom_of_the_slab": "Pt, by 2.55 Å, with its neighbours 1 W at 2.47, 1 Pt at 2.61, 1 Pt at 2.69 Å", "adatom's_Bader_charge_e": 1.33, "adatom's_Hirshfeld_moment_muB": 0.0, "change_in_the_work_function_eV": -0.09, "atoms_around_the_adatom_A": "W 0.00 0.00 0.00; Pt -1.13 2.11 0.63; Pt -0.01 -1.06 -2.28; Pt 1.36 1.42 -1.68; Pt 2.65 -0.05 0.14; Pt -1.36 -2.28 -0.17; Pt -1.41 1.33 -1.85; Pt 1.34 -2.33 -0.14; Pt -2.75 -0.03 0.16; Pt 2.75 -1.04 -2.31; Pt -2.82 -1.05 -2.31; Pt 0.00 3.74 -1.19"}}, "clean_surface": {"work_function_eV": {"PBEsol": 5.6, "r²SCAN+rVV10": 5.59, "RPBE": 5.34}, "largest_Hirshfeld_moment_of_an_atom_muB": {"PBEsol": 0.0, "r²SCAN+rVV10": 0.35, "RPBE": 0.0}}, "free_atom": {"moment_muB": {"PBEsol": 6.0, "r²SCAN+rVV10": 6.0, "RPBE": 6.0}, "note": "Each is that method's lowest state, while the real atom has 4 unpaired electrons (by ASE's table)."}, "notes_on_the_results": {"doubts": ["The search met a structure in which the atom has gone beneath the surface, or displaced or reacted with its atoms, and which is 0.94 eV lower in PBEsol and 1.03 eV lower in RPBE. So any barriers are those of a metastable adatom. In PBEsol that structure is the exchange's end.", "For the clean slab, the program warned in RPBE that it couldn't rule out a lower magnetic state.", "For the saddle of the descent by exchange, the program warned in RPBE that it couldn't confirm the electronic state as the lowest.", "The clean slab is magnetic in r²SCAN+rVV10 (up to 0.35 μB on an atom), but not in PBEsol and RPBE. That magnetism may be an error of the functional, which its values then carry."]}, "run_times": ["r²SCAN+rVV10 relaxation of a bulk metal in the DFT code (1 atoms): 10 s on 8 vCPUs (AMD EPYC).", "r²SCAN+rVV10 relaxation of a clean slab (96 atoms): 3,255 s on 16 vCPUs (AMD EPYC).", "PBEsol relaxation of a bulk metal in the DFT code (1 atoms): 7 s on 8 vCPUs (AMD EPYC).", "PBEsol relaxation of a clean slab, 2 runs (96 atoms): 137 to 415 s each on 16 vCPUs (AMD EPYC).", "search for sites and paths on the learned potential PET-MAD-S v1.6.0 (97 atoms): 458 s on 8 vCPUs (Intel Xeon).", "PBEsol single points that steer the search in the DFT code, 7 runs (97 atoms): 142 to 991 s each on 16 vCPUs (AMD EPYC, Intel Xeon, Intel Xeon 6975P-C).", "search for sites and paths on the learned potential PET-OMAD-S v1.0.0, corrected to the DFT points so far, 3 runs (97 atoms): 133 to 392 s each on 8 vCPUs (AMD EPYC, Intel Xeon).", "PBEsol points that settle a minimum, and its search for lower states, in the DFT code, 4 runs (97 atoms): 693 to 893 s each on 16 vCPUs (Intel Xeon).", "PBEsol points that settle a saddle, and its search for lower states, in the DFT code, 4 runs (97 atoms): 917 to 1,095 s each on 16 vCPUs (AMD EPYC, Intel Xeon, Intel Xeon 6975P-C).", "PBEsol single point of a clean slab, with the search for lower states, in the DFT code (96 atoms): 382 s on 16 vCPUs (AMD EPYC).", "PBEsol states of a free atom in the DFT code (1 atoms): 13 s on 8 vCPUs (AMD EPYC).", "PBEsol single points for the adatom's vibrations in the DFT code, 4 runs (97 atoms): 243 to 921 s each on 16 vCPUs (AMD EPYC, Intel Xeon 6975P-C).", "r²SCAN+rVV10 single point of a clean slab, with the search for lower states, in the DFT code (96 atoms): 2,962 s on 16 vCPUs (AMD EPYC).", "r²SCAN+rVV10 states of a free atom in the DFT code (1 atoms): 43 s on 8 vCPUs (AMD EPYC).", "r²SCAN+rVV10 points that settle a minimum, and its search for lower states, in the DFT code, 3 runs (97 atoms): 954 to 1,844 s each on 32 vCPUs (AMD EPYC, AMD EPYC 9755, Intel Xeon).", "r²SCAN+rVV10 points that settle a saddle, and its search for lower states, in the DFT code, 4 runs (97 atoms): 1,443 to 7,404 s each on 32 vCPUs (AMD EPYC, Intel Xeon).", "RPBE relaxation of a bulk metal in the DFT code (1 atoms): 8 s on 8 vCPUs (AMD EPYC).", "RPBE relaxation of a clean slab, 2 runs (96 atoms): 187 to 917 s each on 16 vCPUs (AMD EPYC).", "RPBE single point of a clean slab, with the search for lower states, in the DFT code (96 atoms): 1,098 s on 16 vCPUs (AMD EPYC).", "RPBE states of a free atom in the DFT code (1 atoms): 13 s on 8 vCPUs (AMD EPYC).", "RPBE points that settle a minimum, and its search for lower states, in the DFT code, 4 runs (97 atoms): 675 to 1,920 s each on 16 vCPUs (AMD EPYC, Intel Xeon).", "RPBE points that settle a saddle, and its search for lower states, in the DFT code, 8 runs (97 atoms): 742 to 4,891 s each on 16 vCPUs (AMD EPYC, Intel Xeon, Intel Xeon 6975P-C).", "search for sites and paths on the learned potential PET-OMat-S v1.0.0, corrected to the DFT points so far, 4 runs (97 atoms): 245 to 585 s each on 8 vCPUs (AMD EPYC).", "RPBE single points that steer the search in the DFT code, 2 runs (97 atoms): 274 to 551 s each on 16 vCPUs (AMD EPYC 9755)."]}